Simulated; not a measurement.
{"formula": "Ta3Mo5", "space_group": "Immm", "property": "surface energy and work function", "of": {"face": "(0 0 1)", "terminations": ["Mo, with Mo at 0.10 Å beneath it as cut", "TaMo, with TaMo at 2.30 Å and TaMo at 4.59 Å beneath it as cut"]}, "method": {"name": "r²SCAN on a slab", "program": "dft", "known_error": "In our r²SCAN tests, work functions were 0.2 eV too low on average and up to 0.7 (37 faces of 16 crystals), and five elements' mean surface energies within 21% of measurement; compounds' are untested."}, "notes": ["The surface stress is rough: in our test on one face of a metal, it went from 0.8 to 1.9 N/m with the mesh and the thickness.", "The cut breaks 27.6 Mo–Mo (2.68 to 3.19 Å) and 27.6 Ta–Mo (2.82 to 3.17 Å) bonds per nm², for the two new faces together.", "The slab's two sides differ, so its energy and stress are their means, and any pair of numbers is in the order of the terminations.", "The slab is bare and stoichiometric. A learned potential (PET-OMat) chose its cut and starting positions, from which r²SCAN relaxed it, with its middle held. A reconstruction may have been missed, and no other thickness was tried.", "The values leave out spin–orbit coupling."], "structure": {"cell": {"a": 3.198, "b": 4.524, "c": 18.127}, "sites": [["Ta", "2a", 0, 0, 0], ["Ta", "4j", 0.5, 0, 0.3753], ["Mo", "2c", 0.5, 0.5, 0], ["Mo", "4i", 0, 0, 0.2474], ["Mo", "4j", 0.5, 0, 0.1287]], "relaxed_in": "r²SCAN", "starting_structure": "a calculated one from the Alexandria database", "slab": {"atoms": 16, "thickness_A": 18.1, "surface_cell": {"a": 3.2, "b": 4.52, "gamma": 90.0}}}, "values": {"mean_surface_energy_J_per_m2": 3.05, "work_function_eV": [4.51, 4.66], "mean_tensile_surface_stress_averaged_over_directions_N_per_m": 3.9, "outer_atoms_move_out_from_slab_middle_A": [{"Mo": -0.07}, {"Ta": -0.06, "Mo": -0.06}]}, "ground_state": {"method": "r²SCAN", "program": "dft", "energy_above_hull_meV_per_atom": 4, "magnetic_order": "none"}, "notes_on_the_results": {"notes": ["Another cut of this face gives 3.02 J/m², as the mean of its two sides."]}, "run_times": {"this_property": ["The learned potential PET-OMat, first guess at the structure, which DFT may not use (8 atoms): 8 s on 4 vCPUs (AMD EPYC).", "The learned potential PET-OMat, screening and relaxations of candidate slabs, 3 runs (at most 112 atoms): from 28 s (1 face) to 2.8 min (14 faces) on 16 vCPUs, summing to 3.8 min.", "r²SCAN relaxation in a fixed cell, 7 runs (cell with vacuum): from 25 s (16 atoms, 96 k-points, 5 steps) to 82 s (48 atoms, 24 k-points, 6 steps) on 16 vCPUs (AMD EPYC), summing to 6.4 min.", "r²SCAN single point, 12 runs: from 27 s (16 atoms, 204 k-points, cell with vacuum) to 99 s (8 atoms, 1,530 k-points) on 16 vCPUs, summing to 11 min.", "Together these used 5.7 vCPU-hours.", "These runs were for 7 cuts of its faces together."]}}